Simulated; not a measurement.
{"formula": "V2S3", "space_group": "P2_1/m", "property": "band gap and magnetic moments under pressure", "method": {"name": "r²SCAN, from cells of slightly less and more volume with the shape and atoms relaxed, at 0 K", "program": "dft", "known_error": "In our tests of r²SCAN on nine mostly stiff crystals without moments, the gap's dE/d ln V was on average 1.0 eV from the measured one and its dE/dP 7 meV per GPa, though a soft crystal's error per GPa can be many times that, and those tests say nothing of a magnet's slopes."}, "notes": ["The remaining notes are on the crystal's structure and ground state.", "r²SCAN can choose the wrong magnetic order, or give one to a crystal that really has none."], "caution": "Some of these results are doubtful; see the notes after them.", "structure": {"cell": {"a": 5.979, "b": 3.475, "c": 8.516, "beta": 102.98}, "sites": [["V", "2e", 0.115, 0.25, 0.1429], ["V", "2e", 0.2905, 0.25, 0.5097], ["S", "2e", 0.5176, 0.25, 0.3217], ["S", "2e", 0.7473, 0.25, -0.0015], ["S", "2e", 0.961, 0.25, 0.6541]], "relaxed_in": "r²SCAN", "starting_structure": "a calculated one, made by putting other elements into a structure from the Materials Project or the Crystallography Open Database and relaxing it with the learned potential PET-OMat"}, "values": {"gap_slope_with_pressure_meV_per_GPa": -0.3, "gap_slope_with_log_volume_eV": 0.03, "least_direct_gap_slope_with_log_volume_eV": 0.03, "log_moment_slope_with_log_volume": 0.51, "hydrostatic_bulk_modulus_GPa": 73.1}, "ground_state": {"method": "r²SCAN", "program": "dft", "energy_above_hull_meV_per_atom": 18, "band_gap_eV": 0.22, "magnetic_order": "antiferromagnetic"}, "notes_on_the_results": {"notes": ["With 1% less and more volume (steps of 0.01 in ln V), and the shape and atoms relaxed, in the same magnetic order, the pressure changes by +0.75 and −0.71 GPa, which is a bulk modulus of 73.1 GPa. Each 1% of volume changes a by 0.36%, b by 0.26% and c by 0.41%, and the angles too.", "The r²SCAN gap changes by −1 meV when squeezed and by 0 meV when stretched, so dE/d ln V is 0.03 eV and dE/dP is −0.3 meV per GPa.", "The gap stays direct, so the least direct gap has nearly the same slope.", "The integral of the spin density's size, which is 0.87 μB per atom, changes by −0.52% when squeezed and by +0.50% when stretched, so d ln m/d ln V is 0.51.", "A slope of under 1 eV in the volume is within the method's error, so even its sign is unsure.", "The remaining notes are on the crystal's structure and ground state.", "Calculated moments can open a gap as narrow as this crystal's in one that is really a metal, as r²SCAN's do in TaSe₂, though a real gap may also be wider."]}, "run_times": {"this_property": ["r²SCAN relaxation in a fixed cell, 7 runs (20 atoms, 140 k-points, spin-polarised): from 15 s (1 step) to 36 s (5 steps) on 16 vCPUs (AMD EPYC), summing to 3.1 min.", "r²SCAN single point with band energies, 3 runs (20 atoms, 140 k-points, bands at 118 k-points, spin-polarised): 33 to 36 s each on 16 vCPUs (AMD EPYC), summing to 1.7 min.", "Together these used 77 vCPU-minutes."]}}